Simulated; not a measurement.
{"kind": "a ferroelectric domain wall in a random alloy", "material": "Al₀.₆₆₇Y₀.₃₃₃N", "phase": "wurtzite (P6₃mc), whose non-polar parent has flat hexagonal layers. That phase is assumed, and needn't be the stable one, nor switch in practice", "condition": "on its own relaxed lattice", "wall": "180° wall on (21-30), an IDB* with a kink every 2½ cells, whose step moves those kinks", "method": "Plane-wave PAW DFT at 0 K, with no applied field and no zero-point energy, in the DFT code, whose builds are named with the runs below. The main method is r²SCAN+rVV10, on whose forces the structures were relaxed. The periodic cell has 216 sites and two walls, and is 29 Å long. It holds one random arrangement (number 3), with the guests spread evenly over the planes, and its lattice is the single domain's, relaxed in the host's shape. The wall's energy is the mean of four walls, from two cells in which the domains have changed places, so that the alloy's local preference for either domain cancels. One wall was then put at four places, 1.1 Å apart, which climbing elastic bands join. The learned potential PET-MAD proposed starts and steps. It relaxed 6 shaken copies of each single domain, 11 of each place of the wall and several starting paths for each band, and DFT tried the lowest. A copy of a single domain in which a row had reversed wasn't counted, though in a rich alloy one can be lower. The values in r²SCAN, PBEsol, LDA and HSE06 are single points on the main method's structures, stretched as each one's lattice of the pure host is, which tend to agree better than separate relaxations would. In a rich alloy the pure host's stretch leaves the other methods under stress. The DFT code's energies are on a shifted 2×2×1 k-mesh, at a cutoff of 540 eV (510 in HSE06). Its search for lower electronic states was on for each of those points, which were closed shells, without spin. Each step reverses only two columns, so its barrier goes by the few cations in those, and no mean is given.", "numerical_checks": "One arrangement in a small cell is only a sample. Along one series of AlScN the wall's energy strayed from a smooth trend by up to about 20%. Barriers hold only for the cell that is named, since in AlN eight lone defects' effects on one changed by 100% of their mean size, on average, in a cell of twice the area.", "series": ["The 180° wall on (21-30), an IDB* with a kink every 2½ cells, whose step moves those kinks, in AlN alloyed with Y, in arrangement 3, changing the share of its Al that is replaced", "The 180° wall on (21-30), an IDB* with a kink every 2½ cells, whose step moves those kinks, in AlN with about 33% of its Al replaced, in arrangement 3, changing the guests"], "lab_check": "No measured barrier or binding energy was found, nor any directly measured wall energy, so those are unchecked. The main method met five of six marks on walls' structure and gap, which were set beforehand. At GaN's (10-10) wall one domain's Ga layers lie 7.5 pm along c from the other's N layers, against a measured 8 ± 1 (7% less), and the wall expands by 4.7 pm, against 0 ± 4, which is the miss (1.7% of the planes' spacing; Labat et al., doi:10.1021/acsnano.5b03857). That plane is lower than (11-20), as is seen. The gap there is unchanged within 0.4%, where luminescence suggests a fall of 0.55% (arXiv:1607.04036). That met its mark only barely, so small changes of a gap shouldn't be trusted. In GaN with 31% Sc, the steps between facing columns are 2% larger for the metals, and 15% smaller for N, than those imaged in a film that its authors modelled at that share (arXiv:2312.08645).", "wall_energy_mJ_per_m2": {"r²SCAN+rVV10": 113, "r²SCAN": 108, "PBEsol": 107, "LDA": 113, "HSE06": 103}, "agreement": "The methods agree on the sign of the wall's energy, and span 9% of the largest value.", "frame": "The wall lies in the xy plane, with the domain A above it and B below, and a step moves it upwards, so that B grows. From the non-polar parent, A's cations are shifted against its anions towards +x, and B's towards −x, and at a 90° wall both towards +z as well. A row is a line of atoms along x.", "steps": [{"band": 1, "cations_in_the_rows_that_reverse": {"Al": 3, "Y": 1}, "top_over_its_first_and_last_end_eV": {"r²SCAN+rVV10": [0.413, 0.981], "r²SCAN": [0.435, 0.976], "PBEsol": [0.376, 0.857], "LDA": [0.383, 0.889], "HSE06": [0.42, 0.963]}, "highest_climb_between_its_images_upwards_and_downwards_eV": {"r²SCAN+rVV10": [0.49, 0.98]}}, {"band": 2, "cations_in_the_rows_that_reverse": {"Al": 3, "Y": 1}, "barrier_upwards_and_downwards_eV": {"r²SCAN+rVV10": [1.158, 0.694], "r²SCAN": [1.151, 0.708], "PBEsol": [1.018, 0.637], "LDA": [1.056, 0.653], "HSE06": [1.142, 0.704]}}, {"band": 3, "cations_in_the_rows_that_reverse": {"Y": 2, "Al": 2}, "barrier_upwards_and_downwards_eV": {"r²SCAN+rVV10": [0.773, 1.037], "r²SCAN": [0.79, 1.039], "PBEsol": [0.703, 0.896], "LDA": [0.721, 0.933], "HSE06": [0.789, 1.025]}}], "in_r²SCAN+rVV10": {"lattice_Å": {"a": 3.337, "c": 5.202}, "shift_between_the_domains_as_a_share_of_the_pure_host's": 0.974, "wall's_area_in_the_cell_Å2": 91.8, "pure_host's_wall_energy_mJ_per_m2": 292, "bonds_and_charges": {"about": "An ion's neighbours are the counter-ions within 1.27 times the mean of its three shortest bonds.", "in_a_single_domain": {"Y": {"ions_by_number_of_neighbours": {"4": 27, "5": 9}, "shortest_mean_longest_bond_Å": [2.142, 2.259, 2.853], "least_and_most_Bader_charge": [1.92, 2.02]}, "N": {"least_and_most_Bader_charge": [-2.49, -1.87]}, "Al": {"ions_by_number_of_neighbours": {"4": 72}, "shortest_mean_longest_bond_Å": [1.833, 1.928, 2.169], "least_and_most_Bader_charge": [2.46, 2.49]}}, "within_2.9_Å_of_the_walls": {"Y": {"ions_by_number_of_neighbours": {"4": 12, "5": 4}, "shortest_mean_longest_bond_Å": [2.127, 2.257, 2.744], "least_and_most_Bader_charge": [1.93, 2.02]}, "N": {"least_and_most_Bader_charge": [-2.48, -2.03]}, "Al": {"ions_by_number_of_neighbours": {"4": 32}, "shortest_mean_longest_bond_Å": [1.824, 1.927, 2.182], "least_and_most_Bader_charge": [2.46, 2.5]}}}}, "gap_on_the_k-mesh,_which_misses_Γ,_in_a_single_domain_and_with_the_walls_eV": {"r²SCAN+rVV10": [3.43, 3.37], "HSE06": [4.25, 4.18]}, "structure_in_r²SCAN+rVV10": {"about": "The atoms within 2.9 Å of the plane where the domains were joined, in Å.", "cell": [[10.403, 0.0, 0.0], [0.0, 8.829, 0.0], [-0.067, 3.054, 29.512]], "atoms": ["Al 2.170 4.602 -2.649", "N 0.259 4.679 -2.580", "Al 7.509 4.452 -2.596", "N 5.620 4.177 -2.759", "Al -0.333 8.025 -1.840", "N 2.976 7.887 -1.935", "Al 4.851 8.275 -1.899", "N 8.206 7.928 -1.835", "Y 2.448 1.137 -1.449", "N 0.039 1.005 -1.385", "Y 7.533 1.198 -1.484", "N 4.993 1.374 -1.428", "Al -0.464 5.085 -0.887", "N 2.860 5.110 -0.979", "Y 5.138 5.042 -0.796", "N 7.882 5.079 -0.746", "Al 2.254 6.804 -0.535", "N 0.320 6.772 -0.547", "Al 7.489 6.962 -0.423", "N 5.624 7.191 -0.621", "Al 0.125 1.862 0.307", "N 1.991 1.661 0.613", "Al 5.399 2.009 0.482", "N 7.290 2.031 0.518", "Y 2.643 3.752 0.789", "N -0.396 3.704 0.427", "Al 8.021 3.765 0.707", "N 4.905 3.739 0.971", "Y 0.121 7.715 1.429", "N 2.579 7.511 1.504", "Y 5.232 7.602 1.526", "N 7.664 7.617 1.426", "Al 2.886 0.673 1.881", "N -0.651 0.942 1.690", "Al 7.925 0.764 1.775", "N 4.761 0.898 1.847", "Y -0.058 4.427 2.628", "N 2.175 4.454 2.786", "Al 5.478 4.344 2.648", "N 7.539 4.441 2.523", "Al 7.998 6.349 2.886"]}, "run_times": ["r²SCAN+rVV10 relaxation of the unit cell, with starts or steps proposed by the learned potential PET-MAD, and its Berry phases (4 atoms): 26 s on 8 vCPUs (AMD EPYC).", "r²SCAN+rVV10 relaxations and elastic bands of a clean wall in the DFT code, with starts or steps proposed by the learned potential PET-MAD (108 atoms): 710 s on 8 vCPUs (AMD EPYC).", "r²SCAN+rVV10 single points, with a search for lower electronic states (108 atoms): 142 s on 8 vCPUs (AMD EPYC).", "r²SCAN+rVV10 relaxations of the alloy's two single domains, in the DFT code, with starts or steps proposed by the learned potential PET-MAD (216 atoms): 1,546 s on 16 vCPUs (Intel Xeon).", "r²SCAN+rVV10 relaxations of the alloy with the wall at one place, in the DFT code, with starts or steps proposed by the learned potential PET-MAD, 5 runs (216 atoms): 252 to 436 s each on 16 vCPUs (AMD EPYC, Intel Xeon).", "r²SCAN+rVV10 elastic bands of one step of the wall, in the DFT code, with starts or steps proposed by the learned potential PET-MAD, 3 runs (216 atoms): 1,418 to 2,656 s each on 16 vCPUs (AMD EPYC, Intel Xeon).", "r²SCAN+rVV10 single points, with a search for lower electronic states (216 atoms): 1,615 s on 16 vCPUs (Intel Xeon).", "r²SCAN relaxation of the unit cell, with starts or steps proposed by the learned potential PET-MAD, and its Berry phases (4 atoms): 22 s on 8 vCPUs (AMD EPYC).", "r²SCAN single points, with a search for lower electronic states (216 atoms): 1,007 s on 16 vCPUs (AMD EPYC).", "PBEsol relaxation of the unit cell, with starts or steps proposed by the learned potential PET-MAD, and its Berry phases (4 atoms): 20 s on 8 vCPUs (AMD EPYC).", "PBEsol single points, with a search for lower electronic states (216 atoms): 289 s on 16 vCPUs (AMD EPYC).", "LDA relaxation of the unit cell, with starts or steps proposed by the learned potential PET-MAD, and its Berry phases (4 atoms): 17 s on 8 vCPUs (AMD EPYC).", "LDA single points, with a search for lower electronic states (216 atoms): 292 s on 16 vCPUs (AMD EPYC).", "HSE06 relaxation of the unit cell, with starts or steps proposed by the learned potential PET-MAD (4 atoms): 19 s on 8 vCPUs (AMD EPYC).", "HSE06 single points, with a search for lower electronic states (216 atoms): 157 s on one H100."]}